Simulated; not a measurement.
{"formula": "BaSrCaSeO6", "space_group": "F-43m", "property": "band gap", "method": {"name": "HSE06, without phonons or spin–orbit coupling, but for the values that name the coupling", "program": "dft"}, "caution": "The crystal's structure or ground state is in some doubt; see the notes after the results.", "values": {"band_gap_eV": 4.47, "gap_type": "direct", "valence_top_at": "Γ", "conduction_bottom_at": "Γ", "least_direct_gap_eV": 4.47, "band_gap_with_spin_orbit_eV": 4.46}, "structure": {"cell": {"a": 8.111}, "sites": [["Ba", "4a", 0, 0, 0], ["Sr", "4b", 0.5, 0.5, 0.5], ["Ca", "4c", 0.25, 0.25, 0.25], ["Se", "4d", 0.75, 0.75, 0.75], ["O", "24g", 0.5273, 0.25, 0.25]], "relaxed_in": "r²SCAN", "starting_structure": "a calculated one from the Materials Project"}, "ground_state": {"method": "r²SCAN", "program": "dft", "energy_above_hull_meV_per_atom": 10, "band_gap_eV": 3.28, "magnetic_order": "none"}, "notes_on_the_results": {"notes": ["The gap with spin–orbit coupling is HSE06's, less the 0.01 eV that the coupling takes from the gap in r²SCAN on this structure.", "The remaining notes are on the crystal's structure and ground state.", "Learned potentials relaxed some other structures of this formula and put them higher, and DFT didn't calculate them, so one may still be lower."], "on_the_method": {"known_error": "In our tests on crystals other than halides to which it gave 4 to 6 eV, HSE06 missed 14 measured band gaps by 0.4 eV on average, nearly always too narrow, and 28 edges of absorption by as much, either way."}}, "run_times": {"this_property": ["HSE06 single point with band energies (10 atoms, 4×4×4 k-mesh, bands at 1 k-point): 15 s on 16 vCPUs (AMD EPYC).", "r²SCAN+SOC single point with band energies (10 atoms, 4×4×4 k-mesh, with a search for the band edges over many further k-points): 15 s on 16 vCPUs (AMD EPYC).", "Together these used 8.0 vCPU-minutes.", "Of these, the runs added for a study of the band edges with spin–orbit coupling (methods run: r²SCAN+SOC) used 4.0 vCPU-minutes.", "A calculation may also rest on runs that weren't added for it."]}}